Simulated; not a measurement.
{"formula": "Au6Zn12Sn", "space_group": "R-3m", "property": "Bader charges", "method": {"name": "r²SCAN, with Bader's analysis of the density", "program": "our DFT code", "known_error": "In our tests on over 100 crystals, our DFT code's and VASP's mean charges of an element differed by 0.01 e in the median, and by about 0.3 e at most, in perchlorates, where our DFT code's match a calculation with all the electrons."}, "notes": ["Sites are numbered by element in the order of the structure's list, and are given only where an element's atoms differ by 0.05 e or more.", "A Bader charge is not an oxidation state: in a salt it's usually smaller, and in an alloy it also counts how the atoms share the space.", "Our own script averages the atoms' charges, and gives any maximum of the density on a bond between two like atoms of a non-metal or metalloid to those atoms.", "Electrons between the atoms, as in an electride, count as an atom's unless the density has a maximum there.", "The values leave out spin–orbit coupling."], "values": {"mean_charges_e": {"Au": -0.79, "Zn": 0.38, "Sn": 0.18}, "charges_of_unlike_sites_e": {"Zn1": 0.43, "Zn2": 0.33}, "mean_basin_volumes_Å3": {"Au": 22.2, "Zn": 14.0, "Sn": 27.9}}, "structure": {"cell": {"a": 11.532, "c": 8.573}, "sites": [["Au", "18h", 0.1344, 0.8656, 0.0762], ["Zn", "18f", 0.3879, 0, 0], ["Zn", "18h", 0.0857, 0.9143, 0.7788], ["Sn", "3b", 0, 0, 0.5]], "relaxed_in": "r²SCAN", "starting_structure": "a calculated one from the Alexandria database"}, "ground_state": {"method": "r²SCAN", "program": "our DFT code", "energy_above_hull_meV_per_atom": 69, "magnetic_order": "none"}, "run_times": {"this_property": ["Our DFT code, r²SCAN single point with Bader charges (19 atoms, 7×7×7 k-mesh): 19 s on 16 vCPUs (Intel Xeon)."]}}